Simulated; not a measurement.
{"formula": "SmCrS3", "space_group": "Pnma", "property": "relaxed structure and formation energy", "method": {"name": "r²SCAN", "program": "our DFT code", "known_error": "On compounds of trivalent lanthanides with 4f in the core in our tests, it missed measured volumes by 1.5% and five formation enthalpies by 0.1 eV per atom on average. Its competing phases and elements may have used any of our builds. Put on one zero, their energies agreed within 0.13 meV per atom in nine of ten, but about one magnetic run in fifty ended in another state."}, "notes": ["The hull is built from a list of measured and predicted phases of these elements, in the same method. Most of those were relaxed by a learned potential and then loosely by DFT, which in a few left the potential's cell as it was.", "A label such as S1 counts that element's sites, in the structure's order.", "The measured crystal that matches it was made under high pressure, and may be only metastable at normal pressure.", "Our list of phases has no other structure of this formula, so none was compared.", "Sm is calculated as trivalent, with its 4f electrons held in the core, so their moment and levels are left out. Its PAW file is pslibrary's, regenerated with an added f projector that was set by agreement with VASP.", "Holding 4f in the core leaves false steps in formation energy from one lanthanide to the next. The energy above the hull mostly cancels these steps. A frozen 4f shell overstates the lanthanides' contraction. In our r²SCAN tests against measured cells, insulators' volumes were typically 2% too large with Pr or Nd and 1 to 2% too small with Dy to Tm, against 0.5% too large with Y, La or Lu. Sm's empty 4f level may really lie below the conduction band, and narrow the gap.", "r²SCAN can choose the wrong magnetic order, or give one to a crystal that really has none."], "caution": "Some of these results are doubtful; see the notes after them.", "values": {"formation_energy_eV_per_atom": -1.728, "energy_above_hull_meV_per_atom": 0, "band_gap_eV": 0.65, "gap_is_direct": true, "least_direct_gap_eV": 0.65, "density_g_per_cm3": 5.29, "volume_Å3_per_atom": 18.74, "magnetic_order_without_4f_moments": "antiferromagnetic", "kind_of_order_is_decided_in_this_method": true, "net_moment_without_4f_moments_μB_per_formula_unit": 0.0, "dimensions_of_bonding": 3, "is_polar": false, "nearest_neighbours_Å": {"Cr–S": 2.37, "Sm–S": 2.91}, "neighbours": {"Sm": "9 S at 2.91 to 3.11 Å, 1 Cr at 3.49 Å and 2 Sm at 3.75 Å", "Cr": "6 S at 2.37 to 2.46 Å [CrS₆ octahedron, angles 80 to 101°]", "S1": "1 Cr at 2.38 Å and 4 Sm at 2.93 Å", "S2": "2 Cr at 2.46 Å (99° apart) and 3 Sm (2 at 2.91 and 1 at 3.01 Å)", "S3": "3 Cr (1 at 2.37 and 2 at 2.42 Å) and 2 Sm at 2.95 and 3.11 Å"}, "shortest_distances_of_other_pairs_Å": {"Cr–Cr": 3.31}, "lowest_mixture_of_other_formulas": [{"formula": "Sm3CrS6", "space_group": "Pnnm", "share_of_atoms": 0.667, "formation_energy_eV_per_atom": -2.07, "structure_is_from": "the Materials Project"}, {"formula": "Cr2S3", "space_group": "R-3", "share_of_atoms": 0.333, "formation_energy_eV_per_atom": -1.044, "structure_is_from": "the Materials Project"}], "energy_above_that_mixture_meV_per_atom": 0}, "structure": {"cell": {"a": 7.668, "b": 3.749, "c": 13.037}, "sites": [["Sm", "4c", 0.0908, 0.25, 0.1712], ["Cr", "4c", 0.345, 0.25, 0.949], ["S", "4c", 0.1943, 0.25, 0.7894], ["S", "4c", 0.3394, 0.25, 0.5058], ["S", "4c", 0.4833, 0.25, 0.1113]], "relaxed_in": "r²SCAN", "before_relaxation": {"source": "a measured one from the Crystallography Open Database", "space_group": "Pnma", "cell": {"a": 7.64, "b": 3.74, "c": 12.97}, "sites": [["Sm", "4c", 0.09, 0.25, 0.172], ["Cr", "4c", 0.357, 0.25, 0.95], ["S", "4c", 0.19, 0.25, 0.787], ["S", "4c", 0.336, 0.25, 0.515], ["S", "4c", 0.485, 0.25, 0.117]]}}, "measured": ["Measured at an unlisted temperature: a = 7.640 Å, b = 3.740 Å and c = 12.970 Å (Kikkawa et al., Materials Research Bulletin 34, 279, 1999; COD 1521398). That crystal was made under high pressure. The relaxed volume is 1.1% larger. In the measured cell, the relaxed fractional coordinates put every atom within 0.13 Å of its measured place."], "notes_on_the_results": {"notes": ["DFT reaches this structure both by itself and after a learned potential has taken the relaxation's first steps. No distortion of lower symmetry was looked for, except any that an order of spins or orbitals brings, so the crystal may be unstable against one.", "Through its 9 S, Sm shares faces with 4 Sm and 1 Cr, edges with 2 Sm and 4 Cr, and corners with 4 Sm and 5 Cr. Through its 6 S, Cr shares a face with 1 Sm, edges with 4 Sm and 4 Cr, and corners with 5 Sm.", "The formation energy is relative to rhombohedral Sm, antiferromagnetic bcc Cr and orthorhombic S₈.", "The relaxed crystal is itself among the listed phases, one from the Materials Project, and the Materials Project or the COD lists a sample in its space group.", "Against the structure on which the magnetic orders were first compared, the lowest one's relaxation strains the crystal by up to 1.6% and shifts atoms by up to 0.07 Å.", "The band gap is direct, at Γ.", "Without a U, the gap in r²SCAN of a compound with moments on an open d shell can be several times too narrow."]}, "run_times": {"relaxation_and_ground_state": ["The learned potential PET-OMat, first guess at the structure, which DFT may not use (20 atoms): 12 s on 4 vCPUs (Intel Xeon).", "Our DFT code, r²SCAN single point, 4 runs (20 atoms): from 14 s (60 k-points, light settings) to 27 s (24 k-points, spin-polarised) on 4 vCPUs (AMD EPYC), summing to 88 s.", "Our DFT code, r²SCAN single point, 15 runs (spin-polarised): from 10 s (20 atoms, 60 k-points, light settings) to 41 s (40 atoms, 32 k-points, light settings) on 16 vCPUs, summing to 4.9 min.", "Our DFT code, r²SCAN relaxation, 4 runs (20 atoms, spin-polarised): from 17 s (24 k-points, 5 steps) to 36 s (60 k-points, 6 steps) on 16 vCPUs (AMD EPYC), summing to 98 s.", "Our DFT code, r²SCAN single point with band energies, 2 runs (20 atoms, 112 k-points, spin-polarised): 23 s (bands at 4 k-points) and 57 s (bands at 96 k-points) on 16 vCPUs (AMD EPYC).", "Together these used 2.2 vCPU-hours."]}}